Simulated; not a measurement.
{"film": "amorphous In–Ga–Zn oxide (In:Ga:Zn = 10:1:1)", "defect": "one added H", "series": "Added H atoms in amorphous In–Ga–Zn oxide (In:Ga:Zn = 10:1:1), from site to site", "method": "Plane-wave PAW DFT in our DFT code, at the one k-point (¼, ¼, ¼) and at the film's own fixed lattice. r²SCAN found the structures, with the middle of a smooth cutoff at 330 eV in the searches and then at 540 eV. HSE06, DD-PBE0 and HISS are single points at those structures, at 510 eV. DD-PBE0 has 1/ε∞ = 0.25 of exact exchange, by the film's calculated ε∞, and HISS is a double range-separated hybrid. An even number of electrons was relaxed without spin, and then tested for a lower magnetic state in r²SCAN, but in the hybrids only at saddles with a narrow gap. \"HSE06, relaxed\" is no single point, but has each structure converged again in HSE06. At each charge DFT relaxed starting structures about the site, and for a full shell that stayed there a learned potential proposed more. The lowest form at the site was taken, which needn't be the lowest in the cell. Where hops were searched, it then settled, step by step, into any lower minimum that it reaches with its electrons kept, either over less than 0.2 eV or, if that minimum is no hop away, by a way no higher than its lowest hop. Values are for the settled form unless they say otherwise. H was searched throughout one sphere, of radius 3.5 Å about an O, so its forms lie at different places. At +1 it's a hydroxyl. At −1 it was searched as H⁻ on metal, and separately as a hydroxyl beside two electrons that metals trap within 4.2 Å of the H, and a level takes the lower of those in each method unless it says otherwise. That second search mostly began by drawing two metals together as the O between them made way. It had no learned potential, hops or settling, so how fast its form arises is unknown, and charge 0 wasn't started from it. A hop moves an O or H by over 1.5 Å to another site, or changes what an H is bonded to. It keeps any trapped electrons at every minimum and saddle on its way, and in r²SCAN has a barrier back of at least 0.15 eV. Its barrier is r²SCAN's highest saddle over the start, with no zero-point energy or correction for images. Where it has several, those within 0.1 eV of that one were tested too, and some lower ones, as where its prefactor is large. Its rate adds the waiting time over any of them that lengthens the wait by a quarter or more in some method. An untested one may still be the slowest. A rate is along that one way, and counts no time in any minimum but the start. A hop's end may fall further. A single hop may be undone, so these aren't the activation energies of diffusion. Climbing-image nudged elastic bands (NEBs) ran towards the likeliest neighbouring minima. A saddle was sought at each hump, and any that converged was relaxed down both sides, until saddles, or NEBs with no hump, joined the two ends, or a few rounds had run. The lowest hops found are given, with each sort of end in turn. Rates are from harmonic transition-state theory with quantum modes and no thermal expansion, times Skodje and Truhlar's tunnelling factor for a parabolic barrier. A prefactor is one saddle's rate divided by exp(−barrier/kT), so it includes the zero-point energy, which the barrier leaves out. Every method's rate has r²SCAN's prefactor, in which any other mode within 15 cm⁻¹ of zero counts as 15. The modes are the whole cell's, at the lower cutoff. Structures and charges are r²SCAN's. In, Ga and Zn count as bonded to O within 2.65, 2.35 and 2.5 Å, and to H within 2.45, 2.2 and 2.25. A bond to O is broken or made if it passes that by 0.15 Å on both sides. Coordinates are in Å from the O, the vacant site, the H or the middle of two H.", "film's_making": "The film is modelled by 7 cubic, periodic and stoichiometric cells of 177 atoms, with no surface and no hydrogen of their own. A learned potential cooled each from a melt, at 30 K/ps from 1,900 to 700 K, at no pressure. Most compositions were cooled more slowly, but those like this one then tend to crystallise. 1 more of this film's cells was dropped for beginning to crystallise. r²SCAN relaxed the cells to zero pressure, though a cube keeps a shear stress of about 1 GPa, and aged them: it put a vacancy (neutral, and +2) or a proton at each O, or a hydride beside each metal atom, relaxed, undid that and relaxed again, and kept any form that was over 0.04 eV lower with no O–O or metal–metal bond. A wider search can still find lower ones. A sputtered or ALD film isn't made so, and its structure may differ.", "known_errors": "At 34 sites r²SCAN's search was repeated with twice the effort and another seed. Of their 50 lowest barriers, 37 stayed within 0.05 eV. The rest moved by a median of 24%, and three several-fold, mostly as the defect began in another form. At the full cutoff and with opposite finite differences, 12 hops' r²SCAN prefactors moved by 0.08 of a decade (root mean square; 20%), but the harmonic approximation itself wasn't tested. Converged again in cells eight times as large, in r²SCAN at the lower cutoff, 61 barriers moved by 0.10 eV (root mean square; 12% of their mean), and most where the defect rearranges the film widely. Nine more had saddles whose filled level lay over r²SCAN's conduction edge or within 0.3 eV of it, and at least four of those ionised. Even with their electrons kept at the defect, the nine fell by 25% on average (17% in HSE06 at those structures), and two by over 75%. At the same structures, 31 r²SCAN barriers differed in VASP by 0.05 eV (root mean square; 6%). Against the RPA at the same structures, 36 barriers of defects with H were on average 12% lower in r²SCAN, and 7 to 8% in HSE06 and DD-PBE0, while HISS's scattered by 12%. For 24 of bare vacancies, the root mean square difference was 5% in HSE06 and DD-PBE0, 10% in r²SCAN and 14% in HISS. ", "lab_check": "We found no measurement of single hops in a film, or of H⁻'s, so only H⁺'s long-range diffusion was tested. For H⁺ in crystalline In₂O₃, HSE06's diffusivity at 450 °C was 6 times the measured one, within our bar of 30 times, but its activation energy was 44% (0.21 eV) too high, which misses our bar of 25%. In amorphous InGaZnO₄, HSE06's diffusivity (a geometric mean of eight cells) was off from four measured ones by a factor of 12 (from the logarithms' root mean square), within the bar of 30, being about 12 times too low at 100 °C and 19 times too high at 400. Its activation energy was 54% (0.44 eV) over the slope through those four, which misses the bar of 25%, and the other methods' were 46 to 68% over. The search was widened after the first comparison, in which HSE06 had a factor of 14 and 61%. The four are from one study, by way of a later paper's figure, of films rich in H whose ratio we took to be 1:1:1, and don't lie on one line: deuterium's slope up to 200 °C is 0.89 eV, and H's from 300 °C is 1.29. In crystalline ZnO, where we set no bar as measured slopes disagree, HSE06's diffusivity at 300 °C was about 85 times two measured ones, which traps may lower. Models of films' anneals and transistors' drift that were built on like calculations have missed their tests against measurements.", "cell": {"atoms": "In60 Ga6 Zn6 O105", "side_Å": 13.43, "film's_density_g/cm³": 6.57}, "site": "cell 7, site 121, an O that was chosen at random, apart from its cell's others", "charges": [{"charge": "+1", "start": {"hydrogen_is": "a hydroxyl", "hydrogen": [{"nearest_O_Å": 0.988, "next_O_Å": 1.79, "between_those_O_Å": 2.76, "nearest_O's_metals": "Zn at 1.99 Å (5 O), In at 2.25 Å (6 O), In at 2.33 Å (5 O)", "Bader_charge_e": 0.61}]}, "search": "17 relaxations at neighbouring places, 19 NEBs and 23 saddles", "hops": [{"hop": "the proton moves to another O", "saddles_on_the_way": 1, "H_moves_Å": [2.16], "film's_change": {"furthest_move": "In by 0.42 Å", "bonds_made": "1 In–O"}, "saddle": {"its_unstable_mode_moves_most": "H", "hydrogen": [{"nearest_O_Å": 1.203, "next_O_Å": 1.25, "between_those_O_Å": 2.45, "nearest_O's_metals": "In at 2.13 Å (6 O), In at 2.20 Å (6 O), In at 2.32 Å (6 O)", "Bader_charge_e": 0.6}], "atoms_within_3.5_Å_of_the_moving_H_xyz": "H 0.00 0.00 0.00; O 0.43 -0.94 -0.61; O -0.26 1.00 0.71; In 1.56 0.38 1.70; O 2.19 1.21 -0.31; Zn -1.46 0.42 2.14; In 1.57 0.07 -2.10; O -1.72 -1.43 1.41; In -1.38 -2.18 -0.68; In 0.63 2.73 -0.47; O 0.20 1.72 -2.31; O -2.44 -0.81 -1.83; In -1.80 1.07 -2.41; In 1.96 -2.59 -0.05; O 0.30 -0.62 3.24; O 2.86 -1.14 1.23; O 0.00 -3.46 0.31", "imaginary_wavenumber_cm⁻¹": 863}, "end": {"hydrogen_is": "a hydroxyl", "hydrogen": [{"nearest_O_Å": 0.982, "next_O_Å": 1.94, "between_those_O_Å": 2.87, "nearest_O's_metals": "In at 2.18 Å (6 O), In at 2.24 Å (6 O), In at 2.57 Å (6 O)", "Bader_charge_e": 0.58}]}, "end_over_the_start_eV": {"r²SCAN": 0.56, "HSE06": 0.54, "DD-PBE0": 0.54, "HISS": 0.52, "HSE06, relaxed": 0.53}, "barrier_eV": {"r²SCAN": 0.72, "HSE06": 0.71, "DD-PBE0": 0.72, "HISS": 0.76, "HSE06, relaxed": 0.63}, "barrier's_range_across_methods": {"eV": 0.13, "percent_of_their_mean": 18}, "repeats": [{"method": "Exact exchange with RPA correlation in our DFT code, on r²SCAN's orbitals, with a screening cutoff of 200 eV and at the same k-point and structures. The program warns of so coarse a mesh, but in one InGaZnO₄ cell a 2×2×2 one moved a level and two barriers by under 0.01 eV (about 1% of a barrier).", "barrier_eV": 0.75}], "zero-point_change_eV": -0.1, "rates": {"100 °C": {"prefactor_THz": 1400.0, "log10_of_the_rate_per_second": {"r²SCAN": 5.4, "HSE06": 5.5, "DD-PBE0": 5.5, "HISS": 4.9, "HSE06, relaxed": 6.6}, "range_in_decades": 1.7, "H's_rate_over_D's": 3.5}, "250 °C": {"prefactor_THz": 530.0, "log10_of_the_rate_per_second": {"r²SCAN": 7.8, "HSE06": 7.9, "DD-PBE0": 7.8, "HISS": 7.4, "HSE06, relaxed": 8.6}, "range_in_decades": 1.2, "H's_rate_over_D's": 2.5}, "400 °C": {"prefactor_THz": 320.0, "log10_of_the_rate_per_second": {"r²SCAN": 9.1, "HSE06": 9.2, "DD-PBE0": 9.1, "HISS": 8.8, "HSE06, relaxed": 9.8}, "range_in_decades": 1.0, "H's_rate_over_D's": 2.1}}}, {"hop": "the proton moves to another O", "saddles_on_the_way": 1, "H_moves_Å": [1.66], "film's_change": {"furthest_move": "O by 0.75 Å", "move_over_0.5_Å": "1 O and 1 In", "bonds_broken": "1 In–O", "bonds_made": "1 In–O"}, "saddle": {"its_unstable_mode_moves_most": "H", "hydrogen": [{"nearest_O_Å": 1.185, "next_O_Å": 1.32, "between_those_O_Å": 2.48, "nearest_O's_metals": "In at 2.11 Å (5 O), In at 2.14 Å (5 O), In at 2.28 Å (6 O)", "Bader_charge_e": 0.61}], "atoms_within_3.5_Å_of_the_moving_H_xyz": "H 0.00 0.00 0.00; O 0.19 0.14 -1.16; O 0.01 0.13 1.32; In 1.01 2.00 -0.58; O 1.15 -2.28 -0.07; O 2.60 0.22 -0.05; In 1.83 -0.96 1.66; In -1.68 -0.29 -2.09; O -2.57 0.72 -0.51; In 2.01 -1.15 -1.63; Zn -1.09 -0.87 2.55; O 0.71 2.89 1.24; O -1.99 -2.21 -1.45; O -1.23 -2.68 1.79; In -0.75 -3.36 -0.28; In 0.58 1.70 2.99", "imaginary_wavenumber_cm⁻¹": 984}, "end": {"hydrogen_is": "a hydroxyl", "hydrogen": [{"nearest_O_Å": 0.981, "next_O_Å": 2.11, "between_those_O_Å": 2.9, "nearest_O's_metals": "In at 2.17 Å (6 O), In at 2.30 Å (6 O), In at 2.36 Å (6 O)", "Bader_charge_e": 0.59}]}, "end_over_the_start_eV": {"r²SCAN": 0.7, "HSE06": 0.73, "DD-PBE0": 0.73, "HISS": 0.75}, "barrier_eV": {"r²SCAN": 0.94, "HSE06": 0.95, "DD-PBE0": 0.96, "HISS": 1.0, "HSE06, relaxed": 0.88}, "barrier's_range_across_methods": {"eV": 0.13, "percent_of_their_mean": 13}, "zero-point_change_eV": -0.11, "rates": {"100 °C": {"prefactor_THz": 2400.0, "log10_of_the_rate_per_second": {"r²SCAN": 2.7, "HSE06": 2.5, "DD-PBE0": 2.5, "HISS": 1.8, "HSE06, relaxed": 3.5}, "range_in_decades": 1.7, "H's_rate_over_D's": 4.3}, "250 °C": {"prefactor_THz": 790.0, "log10_of_the_rate_per_second": {"r²SCAN": 5.8, "HSE06": 5.7, "DD-PBE0": 5.7, "HISS": 5.2, "HSE06, relaxed": 6.4}, "range_in_decades": 1.2, "H's_rate_over_D's": 2.8}, "400 °C": {"prefactor_THz": 450.0, "log10_of_the_rate_per_second": {"r²SCAN": 7.6, "HSE06": 7.5, "DD-PBE0": 7.5, "HISS": 7.1, "HSE06, relaxed": 8.1}, "range_in_decades": 0.9, "H's_rate_over_D's": 2.2}}, "notes": ["At the end, relaxing in HSE06 led to another structure, with a move of 0.7 Å, so that has no value."]}, {"hop": "the proton moves to another O", "saddles_on_the_way": 1, "H_moves_Å": [1.36], "film's_change": {"furthest_move": "O by 1.48 Å", "move_over_0.5_Å": "7 O and 3 In", "bonds_broken": "4 In–O", "bonds_made": "4 In–O"}, "saddle": {"its_unstable_mode_moves_most": "In", "hydrogen": [{"nearest_O_Å": 0.992, "next_O_Å": 1.92, "between_those_O_Å": 2.88, "nearest_O's_metals": "In at 2.13 Å (5 O), In at 2.15 Å (4 O), In at 2.28 Å (5 O)", "Bader_charge_e": 0.61}], "moving_O's_metals": "In at 2.03 Å (4 O), In at 2.08 Å (5 O), In at 2.14 Å (5 O)", "atoms_within_3.5_Å_of_the_moving_O_xyz": "O 0.00 0.00 0.00; In -1.26 -1.12 1.13; In 1.84 0.93 0.29; In 0.47 -0.98 -1.84; O 2.05 0.43 -1.80; O -1.79 -2.37 -0.42; O 0.22 -2.64 1.52; O 1.50 1.51 2.30; O 1.35 -2.71 -0.99; O -1.06 -0.19 -3.05; O 3.06 -0.74 0.87; O -3.28 0.77 0.19", "imaginary_wavenumber_cm⁻¹": 32}, "end": {"hydrogen_is": "a hydroxyl", "hydrogen": [{"nearest_O_Å": 0.994, "next_O_Å": 1.79, "between_those_O_Å": 2.77, "nearest_O's_metals": "In at 2.11 Å (5 O), In at 2.23 Å (6 O), In at 2.38 Å (6 O)", "Bader_charge_e": 0.61}]}, "end_over_the_start_eV": {"r²SCAN": 0.78, "HSE06": 0.7, "DD-PBE0": 0.7, "HISS": 0.65, "HSE06, relaxed": 0.7}, "barrier_eV": {"r²SCAN": 1.11, "HSE06": 1.02, "DD-PBE0": 1.03, "HISS": 1.0}, "barrier's_range_across_methods": {"eV": 0.1, "percent_of_their_mean": 10}, "zero-point_change_eV": 0.03, "rates": {"100 °C": {"prefactor_THz": 7.9, "log10_of_the_rate_per_second": {"r²SCAN": -2.0, "HSE06": -0.9, "DD-PBE0": -1.0, "HISS": -0.6}, "range_in_decades": 1.4, "H's_rate_over_D's": 0.9}, "250 °C": {"prefactor_THz": 10.0, "log10_of_the_rate_per_second": {"r²SCAN": 2.4, "HSE06": 3.2, "DD-PBE0": 3.1, "HISS": 3.4}, "range_in_decades": 1.0, "H's_rate_over_D's": 0.9}, "400 °C": {"prefactor_THz": 11.0, "log10_of_the_rate_per_second": {"r²SCAN": 4.8, "HSE06": 5.4, "DD-PBE0": 5.4, "HISS": 5.6}, "range_in_decades": 0.8, "H's_rate_over_D's": 1.0}}, "notes": ["At the saddle, relaxing in HSE06 led to another structure, with a move of 0.6 Å, so that has no value."]}]}, {"charge": "−1", "start": {"hydrogen_is": "H on metal", "hydrogen": [{"nearest_O_Å": 2.789, "its_metals": "In at 1.76 Å (4 O)", "Bader_charge_e": -0.39}]}, "search": "43 relaxations at neighbouring places, 16 NEBs and 17 saddles", "ionising": "It can give electrons to the conduction band, as it becomes a hydroxyl. In r²SCAN the lowest such way found has its top 1.47 eV over the start. That is only an upper bound, and has no rate, since the band lies well over its true edge at this k-point.", "hops": [{"hop": "H moves among the metals", "saddles_on_the_way": 2, "H_moves_Å": [1.88], "film's_change": {"furthest_move": "O by 2.25 Å", "move_over_0.5_Å": "6 O, 1 In and 1 Zn", "bonds_broken": "5 In–O and 1 Zn–O", "bonds_made": "6 In–O and 1 Zn–O"}, "saddle": {"its_unstable_mode_moves_most": "O", "hydrogen": [{"nearest_O_Å": 2.369, "its_metals": "In at 1.79 Å (4 O), Zn at 1.82 Å (4 O)", "Bader_charge_e": -0.42}], "moving_O's_metals": "In at 2.07 Å (5 O), In at 2.10 Å (4 O), In at 2.30 Å (6 O)", "atoms_within_3.5_Å_of_the_moving_O_xyz": "O 0.00 0.00 0.00; In 2.05 0.17 0.27; In -1.12 1.64 0.68; In -0.21 -2.29 0.13; O 1.72 -1.84 -0.72; Zn -0.70 0.73 -2.52; O -2.26 -1.72 -0.25; O -2.08 1.45 -1.32; H -0.56 1.52 2.37; O 2.05 1.85 1.65; O -1.29 -1.02 -2.99; O 3.07 0.53 -1.51", "imaginary_wavenumber_cm⁻¹": 87}, "end": {"hydrogen_is": "H on metal", "hydrogen": [{"nearest_O_Å": 2.439, "its_metals": "Zn at 1.77 Å (4 O), In at 1.81 Å (4 O)", "Bader_charge_e": -0.44}]}, "end_over_the_start_eV": {"r²SCAN": 0.66, "HSE06": 0.78, "DD-PBE0": 0.78, "HISS": 0.88, "HSE06, relaxed": 0.77}, "barrier_eV": {"r²SCAN": 0.82, "HSE06": 0.9, "DD-PBE0": 0.91, "HISS": 1.01, "HSE06, relaxed": 0.91}, "barrier's_range_across_methods": {"eV": 0.19, "percent_of_their_mean": 21}, "repeats": [{"method": "Exact exchange with RPA correlation in our DFT code, on r²SCAN's orbitals, with a screening cutoff of 200 eV and at the same k-point and structures. The program warns of so coarse a mesh, but in one InGaZnO₄ cell a 2×2×2 one moved a level and two barriers by under 0.01 eV (about 1% of a barrier).", "barrier_eV": 0.96}], "zero-point_change_eV": -0.03, "other_saddles_that_slow_it": [{"over_r²SCAN's_highest_eV": {"r²SCAN": -0.06, "HSE06": -0.05, "DD-PBE0": -0.05, "HISS": -0.05}, "imaginary_wavenumber_cm⁻¹": 38, "zero-point_change_eV": -0.04, "prefactor_THz": {"100 °C": 64.0, "250 °C": 63.0, "400 °C": 63.0}}], "rates": {"100 °C": {"prefactor_THz": 40.0, "log10_of_the_rate_per_second": {"r²SCAN": 2.4, "HSE06": 1.4, "DD-PBE0": 1.3, "HISS": -0.1, "HSE06, relaxed": 1.3}, "range_in_decades": 2.6, "H's_rate_over_D's": 0.9}, "250 °C": {"prefactor_THz": 40.0, "log10_of_the_rate_per_second": {"r²SCAN": 5.6, "HSE06": 4.8, "DD-PBE0": 4.8, "HISS": 3.8, "HSE06, relaxed": 4.8}, "range_in_decades": 1.8, "H's_rate_over_D's": 0.9}, "400 °C": {"prefactor_THz": 40.0, "log10_of_the_rate_per_second": {"r²SCAN": 7.3, "HSE06": 6.7, "DD-PBE0": 6.7, "HISS": 5.9, "HSE06, relaxed": 6.7}, "range_in_decades": 1.4, "H's_rate_over_D's": 1.0}}, "notes": ["Its rates, and H's over D's (in r²SCAN), count the other saddle given too, while the barrier and the prefactor beside them are those of r²SCAN's highest alone. A height over it is from single points at both saddles, as the search left them, with spin tested only at a narrow gap. Relaxed HSE06 takes HSE06's."]}, {"hop": "from H on metal to a hydroxyl", "saddles_on_the_way": 1, "H_moves_Å": [3.02], "film's_change": {"furthest_move": "In by 0.47 Å"}, "saddle": {"its_unstable_mode_moves_most": "H", "hydrogen": [{"nearest_O_Å": 1.455, "its_metals": "In at 1.78 Å (3 O), In at 2.32 Å (5 O)", "Bader_charge_e": -0.03}], "atoms_within_3.5_Å_of_the_moving_H_xyz": "H 0.00 0.00 0.00; O 0.77 0.46 -1.14; In -1.39 0.95 0.55; In 2.28 -0.43 0.06; Zn -0.62 0.05 -2.58; O 1.96 1.15 1.53; O -2.24 0.73 -1.51; O 1.53 -2.35 -0.77; O -0.55 2.86 0.50; O -2.15 -2.44 -0.40; In -0.26 -3.31 -0.02; In 1.50 3.04 0.61", "imaginary_wavenumber_cm⁻¹": 1209}, "end": {"hydrogen_is": "a hydroxyl", "hydrogen": [{"nearest_O_Å": 0.989, "next_O_Å": 1.77, "between_those_O_Å": 2.71, "nearest_O's_metals": "Zn at 2.16 Å (4 O), In at 2.20 Å (5 O), In at 2.26 Å (6 O)", "Bader_charge_e": 0.6}], "trapped_electrons": {"of_the_highest_filled_level": "In with 3 O has 35% (and gains 0.89 e)"}}, "end_over_the_start_eV": {"r²SCAN": 0.07, "HSE06": 0.07, "DD-PBE0": 0.1, "HISS": 0.31, "HSE06, relaxed": 0.04}, "barrier_eV": {"r²SCAN": 1.46, "HSE06": 1.59, "DD-PBE0": 1.61, "HISS": 1.85, "HSE06, relaxed": 1.6}, "barrier's_range_across_methods": {"eV": 0.4, "percent_of_their_mean": 25}, "zero-point_change_eV": -0.06, "rates": {"100 °C": {"prefactor_THz": 460.0, "log10_of_the_rate_per_second": {"HSE06": -6.8, "DD-PBE0": -7.0, "HISS": -10.4, "HSE06, relaxed": -6.9}, "range_in_decades": 3.6, "H's_rate_over_D's": 2.8}, "250 °C": {"prefactor_THz": 190.0, "log10_of_the_rate_per_second": {"HSE06": -1.0, "DD-PBE0": -1.2, "HISS": -3.6, "HSE06, relaxed": -1.1}, "range_in_decades": 2.5, "H's_rate_over_D's": 1.9}, "400 °C": {"prefactor_THz": 140.0, "log10_of_the_rate_per_second": {"HSE06": 2.3, "DD-PBE0": 2.1, "HISS": 0.3, "HSE06, relaxed": 2.2}, "range_in_decades": 2.0, "H's_rate_over_D's": 1.6}}, "notes": ["At the saddle, in r²SCAN, the highest filled level lies over the conduction edge or within 0.3 eV of it, so in a larger cell the band may take its electrons.", "At the end, in r²SCAN and HSE06, the highest filled level lies over the conduction edge or within 0.3 eV of it, so in a larger cell the band may take its electrons."]}]}], "note_on_the_runs": "A run of rough relaxations has up to four, with the time of all and the steps of the longest.", "run_times": ["rough r²SCAN relaxations of a search, in our DFT code, 17 runs (178 atoms): 53 to 818 s each on 8 vCPUs (AMD EPYC, Intel Xeon).", "rough r²SCAN bands, with their saddles and descents, in our DFT code, 35 runs (178 atoms): 110 to 1,901 s each on 8 vCPUs (AMD EPYC, Intel Xeon).", "r²SCAN saddle search and single point, in our DFT code, 6 runs (178 atoms): 234 to 652 s each on 8 vCPUs (AMD EPYC, Intel Xeon).", "single points in HSE06, DD-PBE0, HISS, with the search for lower states, in our DFT code, 10 runs (178 atoms): 719 to 5,239 s each on 16 vCPUs (AMD EPYC, Intel Xeon).", "HSE06 saddle search and single point, in our DFT code, 5 runs (178 atoms): 722 to 5,633 s each on 16 vCPUs (AMD EPYC, Intel Xeon).", "r²SCAN relaxation and single point, in our DFT code, 5 runs (178 atoms): 199 to 481 s each on 8 vCPUs (AMD EPYC, Intel Xeon).", "HSE06 relaxation and single point, in our DFT code, 5 runs (178 atoms): 518 to 1,603 s each on 16 vCPUs (AMD EPYC, Intel Xeon).", "the whole cell's rough r²SCAN force constants, by finite differences, in our DFT code, 6 runs (178 atoms): 14,995 to 28,541 s each on 4 vCPUs (AMD EPYC, Intel Xeon).", "the whole cell's rough r²SCAN force constants, by finite differences, in our DFT code (178 atoms): 4,244 s on 16 vCPUs (AMD EPYC 9R45).", "single point with r²SCAN, then the RPA, in our DFT code, 4 runs (178 atoms): 360 to 376 s each on one H100.", "the whole cell's rough r²SCAN force constants, by finite differences, in our DFT code (178 atoms): 280 s on one H100.", "single points in r²SCAN, HSE06, DD-PBE0, HISS, with the search for lower states, in our DFT code, 2 runs (178 atoms): 44 to 52 s each on one H100."]}